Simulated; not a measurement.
{"formula": "Sc6Pd5Al", "space_group": "Cmmm", "property": "optical response and colour of a metal", "method": {"name": "r²SCAN", "program": "dft", "known_error": "In our tests on 21 metals, its reflectance near 633 nm missed the measured one by 4 percentage points in the median, but by 19 to 28 in copper, TiN and AuAl₂, and in an earlier test by 38 in VN."}, "notes": ["The spectrum is that of independent particles, without local fields or spin–orbit coupling. The free electrons' damping isn't calculated, but taken as 0.1 eV. The transitions between bands are smeared by 0.1 eV, and their lifetimes, which would smooth peaks and dips, are left out.", "A reflectance is a flat surface's at normal incidence, and the colour is that of its mirror reflection in daylight. They and ε are means over polarisations. The film is free-standing and has that mean ε, and the sunlight is AM1.5G. The sphere is far smaller than the wavelength, and a value for a range is a mean over photon energy. The dip is the lowest clear local minimum from 390 to 750 nm, and its place is only rough.", "The lowest plasmon is taken as the first energy at which ε₁ rises through zero with an ε₂ under 2, or under 5 if that zero is sharp. The strongest peak of energy loss can lie far higher. Over 8 eV ε₁ often grazes zero, so the plasmon can be many eV wide, and another zero could have counted. Its energy hasn't been tested against measurement."], "values": {"unscreened_plasma_energy_of_free_electrons_eV": 4.55, "least_unscreened_plasma_energy_over_polarisations_eV": 4.23, "polarisation_of_plasmon_and_onset": "along c", "lowest_plasmon_eV": 12.37, "interband_onset_eV": null, "reflectance_percent": {"450 nm": 30, "550 nm": 39, "633 nm": 51, "650 nm": 53}, "permittivity_at_633_nm": {"ε1": -4.0, "ε2": 8.2}, "dip_in_reflectance": {"wavelength_nm": 420, "reflectance_percent": 29}, "interband_ε2": {"0.5 eV": 62, "0.75 eV": 41, "1 eV": 22, "1.25 eV": 13, "1.5 eV": 9.5, "2 eV": 7.7, "3 eV": 6.4, "5 eV": 12}, "plasmonic_quality_−ε1/ε2_at_633_nm": 0.48, "colour_CIELAB": {"L*": 70, "a*": 5, "b*": 14, "C*": 15}, "sunlight_absorbed_by_an_opaque_piece_percent": 41, "daylight_through_a_10_nm_film_percent": 50, "width_of_hyperbolic_range_eV": 0.0, "absorption_of_a_small_sphere_in_water_um2_per_um3": {"400 to 700 nm": 27, "700 to 1350 nm": 7.7}, "mean_interband_ε2_from_800_to_2500_nm": 26}, "structure": {"cell": {"a": 4.664, "b": 14.142, "c": 6.621}, "sites": [["Sc", "4k", 0, 0, 0.2388], ["Sc", "8n", 0, 0.3298, 0.251], ["Pd", "2b", 0.5, 0, 0], ["Pd", "4i", 0, 0.1705, 0], ["Pd", "4j", 0, 0.1479, 0.5], ["Al", "2c", 0.5, 0, 0.5]], "relaxed_in": "r²SCAN", "starting_structure": "a calculated one from the Alexandria database"}, "ground_state": {"method": "r²SCAN", "program": "dft", "energy_above_hull_meV_per_atom": 16, "magnetic_order": "none"}, "notes_on_the_results": {"notes": ["The free electrons' plasma energy is 4.55 eV (4.7 along a, 4.2 along b and 4.7 along c). The plasmon is given for light polarised along c, where the crystal conducts best. That polarisation's ε₁ first rises through zero at 2.56 eV, but with an ε₂ of 6.3 that is too damped to count as a plasmon. The lowest zero that is sharp, or has little loss, is the plasmon at 12.37 eV.", "Up to 8 eV, the mean ε₂ of the transitions between bands has a local peak of 13 at 4.6 eV. For light polarised along c, the ε₂ of the transitions between bands is already over 1 at 0.3 eV, the lowest energy that is looked at, so no onset is given. A clear window, in which it stays under 1 just above the plasmon, is looked for only where the plasmon lies under 5 eV.", "At 633 nm, depending on the polarisation, it reflects 49% along a, 49% along b and 57% along c, a contrast of 8 points.", "Between 0.5 and 5 eV, a small sphere of it in water absorbs with its most prominent peak at 2.21 eV, where its cross-section for each volume is 30 μm² per μm³ and ε is −2.6 + 7.4i for the polarisation that absorbs most. By 5 eV that cross-section has risen further, to 41. The sphere's plasmon needs ε₁ near −3.5 and a small ε₂.", "From 2.27 eV to 2.55 eV, ε₁ is negative for one polarisation and positive for another, and that is the widest of several such stretches. But to count as hyperbolic it has to be larger in size than ε₂ in both, and no such range is 0.05 eV wide. Within that stretch it comes nearest at 2.42 eV, where ε is 0.84 + 6.9i along a, 0.58 + 7.5i along b and −0.81 + 6.8i along c."]}, "run_times": {"this_property": ["r²SCAN single point with independent-particle optics (12 atoms, 320 k-points, 80-point k-mesh for the optics, 201 bands, k·p interpolation between the k-points): 2.3 min on 4 vCPUs (AMD EPYC)."]}}